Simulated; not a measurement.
{"series": "Core levels after adsorption of ZrCl4 on Si₀.₅Ge₀.₅(100)", "what_changes": "how the surface is ended", "about": "These values are gathered from the members' own records, and the series may have further members that aren't given here. A pair of members is compared in the methods that have both. The methods disagree on it if two put it in opposite orders, each by more than any stated margin, and it's otherwise too close to tell if one is within that margin. Signs are counted likewise. A percentage is null where the mean size is within the margin. Agreement between methods doesn't show that they're right.", "quantities": [{"quantity": "Zr 3d5/2 binding energy from the clean face's vacuum level, in eV", "methods_and_checks": ["Plane-wave PAW DFT in VASP 6.6.1, as the difference of total energies with and without a core hole, corrected on a surface for the hole's periodic images. Each functional takes the same structure, which r²SCAN+rVV10 in our DFT code relaxed, mostly from a learned potential's proposal. Each element's binding energies are tied to one measured line, so the functionals' agreement on their size shows little, and it's their changes between members that test them. The runs have a frozen core, and on our test molecules r²SCAN's 2p shifts of Al, Si, P and S were on average 6 to 7% larger than all-electron PySCF's, by up to 0.6 eV, and some metals' were off by as large a share or more. A small shift whose initial- and final-state parts nearly cancel can be off by a larger one. A member with unlike atoms of an element gives the sort that its note names. Unless the quantity names an element, that atom can be of another element from one member to the next, as the one that binds comes first. Outside metals each face has its own zero, its vacuum level, so a change of binding energy between faces includes that of their potentials, and spectra wouldn't show it as it stands. Members can differ in their site and coverage, and their own records have the known errors."], "members": [{"member": "bare Si₀.₅Ge₀.₅(100), with buckled dimers (p(2×2))", "note": "3d5/2 of Zr in ZrCl4, bonded to 4 Cl, and to 2 Ge of the surface; its own record has a doubt; its sort is unchecked against measurements. Its energy was slow to settle, probably as electrons drifted into a level that the hole pulls down, so every functional's value may include some or all of that transfer.", "r²SCAN": 186.62, "HSE06": 186.61, "PBEsol": 186.17}, {"member": "Si₀.₅Ge₀.₅(100)-(2×1), with one H on each dimer atom", "note": "3d5/2 of Zr in ZrCl4, bonded to 4 Cl and H; its own record has a doubt; its sort is unchecked against measurements. Its energy was slow to settle, probably as electrons drifted into a level that the hole pulls down, so every functional's value may include some or all of that transfer. Its values, but for PBEsol's, are from a second start, which stops sooner, with less transfer of electrons, and where a transfer is real the first may be the better.", "HSE06": 187.31, "PBEsol": 186.85}]}, {"quantity": "shift from free ZrCl4's Zr bonded to 4 Cl, in eV", "methods_and_checks": ["Plane-wave PAW DFT in VASP 6.6.1, as the difference of total energies with and without a core hole, corrected on a surface for the hole's periodic images. Each functional takes the same structure, which r²SCAN+rVV10 in our DFT code relaxed, mostly from a learned potential's proposal. Each element's binding energies are tied to one measured line, so the functionals' agreement on their size shows little, and it's their changes between members that test them. The runs have a frozen core, and on our test molecules r²SCAN's 2p shifts of Al, Si, P and S were on average 6 to 7% larger than all-electron PySCF's, by up to 0.6 eV, and some metals' were off by as large a share or more. A small shift whose initial- and final-state parts nearly cancel can be off by a larger one. A member with unlike atoms of an element gives the sort that its note names. Unless the quantity names an element, that atom can be of another element from one member to the next, as the one that binds comes first. Outside metals each face has its own zero, its vacuum level, so a change of binding energy between faces includes that of their potentials, and spectra wouldn't show it as it stands. Members can differ in their site and coverage, and their own records have the known errors."], "members": [{"member": "bare Si₀.₅Ge₀.₅(100), with buckled dimers (p(2×2))", "note": "3d5/2 of Zr in ZrCl4, bonded to 4 Cl, and to 2 Ge of the surface; counted from free ZrCl4's Zr bonded to 4 Cl; its own record has a doubt; its sort is unchecked against measurements. Its energy was slow to settle, probably as electrons drifted into a level that the hole pulls down, so every functional's value may include some or all of that transfer.", "r²SCAN": -2.73, "HSE06": -2.74, "PBEsol": -2.79}, {"member": "Si₀.₅Ge₀.₅(100)-(2×1), with one H on each dimer atom", "note": "3d5/2 of Zr in ZrCl4, bonded to 4 Cl and H; counted from free ZrCl4's Zr bonded to 4 Cl; its own record has a doubt; its sort is unchecked against measurements. Its energy was slow to settle, probably as electrons drifted into a level that the hole pulls down, so every functional's value may include some or all of that transfer. Its values, but for PBEsol's, are from a second start, which stops sooner, with less transfer of electrons, and where a transfer is real the first may be the better.", "HSE06": -2.04, "PBEsol": -2.1}]}, {"quantity": "Cl 2p3/2 binding energy from the clean face's vacuum level, in eV", "methods_and_checks": ["Plane-wave PAW DFT in VASP 6.6.1, as the difference of total energies with and without a core hole, corrected on a surface for the hole's periodic images. Each functional takes the same structure, which r²SCAN+rVV10 in our DFT code relaxed, mostly from a learned potential's proposal. Each element's binding energies are tied to one measured line, so the functionals' agreement on their size shows little, and it's their changes between members that test them. The runs have a frozen core, and on our test molecules r²SCAN's 2p shifts of Al, Si, P and S were on average 6 to 7% larger than all-electron PySCF's, by up to 0.6 eV, and some metals' were off by as large a share or more. A small shift whose initial- and final-state parts nearly cancel can be off by a larger one. A member with unlike atoms of an element gives the sort that its note names. Unless the quantity names an element, that atom can be of another element from one member to the next, as the one that binds comes first. Outside metals each face has its own zero, its vacuum level, so a change of binding energy between faces includes that of their potentials, and spectra wouldn't show it as it stands. Members can differ in their site and coverage, and their own records have the known errors."], "members": [{"member": "bare Si₀.₅Ge₀.₅(100), with buckled dimers (p(2×2))", "note": "2p3/2 of Cl in ZrCl4, bonded to Zr, and to Si of the surface; its sort is unchecked against measurements", "r²SCAN": 204.64, "HSE06": 204.6, "PBEsol": 204.52}, {"member": "Si₀.₅Ge₀.₅(100)-(2×1), with one H on each dimer atom", "note": "2p3/2 of Cl in ZrCl4, bonded to Zr; its sort is unchecked against measurements", "r²SCAN": 204.2, "HSE06": 204.22, "PBEsol": 204.17}], "agreement": {"margin": 0.1, "all methods": {"on_each_member's_sign": {"agree": 2, "disagree": 0}, "on_each_pair's_order": {"agree": 1, "disagree": 0}}, "HSE06 against r²SCAN": {"on_each_member's_sign": {"agree": 2, "disagree": 0}, "on_each_pair's_order": {"agree": 1, "disagree": 0}, "mean_difference": -0.01, "mean_absolute_difference_as_percent_of_the_mean_size": 0.0, "mean_absolute_difference_in_changes_between_members_as_percent_of_their_mean_size": 13.6}, "PBEsol against r²SCAN": {"on_each_member's_sign": {"agree": 2, "disagree": 0}, "on_each_pair's_order": {"agree": 1, "disagree": 0}, "mean_difference": -0.075, "mean_absolute_difference_as_percent_of_the_mean_size": 0.0, "mean_absolute_difference_in_changes_between_members_as_percent_of_their_mean_size": 20.5}}}, {"quantity": "shift from free ZrCl4's Cl bonded to Zr, in eV", "methods_and_checks": ["Plane-wave PAW DFT in VASP 6.6.1, as the difference of total energies with and without a core hole, corrected on a surface for the hole's periodic images. Each functional takes the same structure, which r²SCAN+rVV10 in our DFT code relaxed, mostly from a learned potential's proposal. Each element's binding energies are tied to one measured line, so the functionals' agreement on their size shows little, and it's their changes between members that test them. The runs have a frozen core, and on our test molecules r²SCAN's 2p shifts of Al, Si, P and S were on average 6 to 7% larger than all-electron PySCF's, by up to 0.6 eV, and some metals' were off by as large a share or more. A small shift whose initial- and final-state parts nearly cancel can be off by a larger one. A member with unlike atoms of an element gives the sort that its note names. Unless the quantity names an element, that atom can be of another element from one member to the next, as the one that binds comes first. Outside metals each face has its own zero, its vacuum level, so a change of binding energy between faces includes that of their potentials, and spectra wouldn't show it as it stands. Members can differ in their site and coverage, and their own records have the known errors."], "members": [{"member": "bare Si₀.₅Ge₀.₅(100), with buckled dimers (p(2×2))", "note": "2p3/2 of Cl in ZrCl4, bonded to Zr, and to Si of the surface; counted from free ZrCl4's Cl bonded to Zr; its sort is unchecked against measurements", "r²SCAN": -1.36, "HSE06": -1.43, "PBEsol": -1.49}, {"member": "Si₀.₅Ge₀.₅(100)-(2×1), with one H on each dimer atom", "note": "2p3/2 of Cl in ZrCl4, bonded to Zr; counted from free ZrCl4's Cl bonded to Zr; its sort is unchecked against measurements", "r²SCAN": -1.8, "HSE06": -1.8, "PBEsol": -1.84}], "agreement": {"margin": 0.1, "all methods": {"on_each_member's_sign": {"agree": 2, "disagree": 0}, "on_each_pair's_order": {"agree": 1, "disagree": 0}}, "HSE06 against r²SCAN": {"on_each_member's_sign": {"agree": 2, "disagree": 0}, "on_each_pair's_order": {"agree": 1, "disagree": 0}, "mean_difference": -0.035, "mean_absolute_difference_as_percent_of_the_mean_size": 2.2, "mean_absolute_difference_in_changes_between_members_as_percent_of_their_mean_size": 15.9}, "PBEsol against r²SCAN": {"on_each_member's_sign": {"agree": 2, "disagree": 0}, "on_each_pair's_order": {"agree": 1, "disagree": 0}, "mean_difference": -0.085, "mean_absolute_difference_as_percent_of_the_mean_size": 5.4, "mean_absolute_difference_in_changes_between_members_as_percent_of_their_mean_size": 20.5}}}]}